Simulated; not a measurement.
{"formula": "U3Si", "space_group": "I4/mcm", "property": "surface energy and work function", "of": {"face": "(0 0 1)", "terminations": ["USi, with 2 U at 2.14 Å beneath it as cut", "2 U, with USi at 2.14 Å beneath it as cut"]}, "method": {"name": "r²SCAN on a slab", "program": "dft", "known_error": "In our r²SCAN tests on four faces of Fe and Ni, work functions were 0.25 to 1.0 eV too low, and Fe's mean surface energy matched measurement; other magnets' are untested."}, "notes": ["The slab was started in the crystal's magnetic order, and no other was tried at the face.", "Its f electrons can settle in other orbitals than the crystal's, which isn't checked directly. In our tests that moved a metal's surface energy by about 0.1 J/m², and made an oxide's far too high.", "The surface stress is rough: in our test on one face of a metal, it went from 0.8 to 1.9 N/m with the mesh and the thickness.", "The moments are sizes, for each element's outermost atoms, however deep those lie. Each is within a sphere whose radius is about 0.4 of its atom's shortest bond, so a change in that bond at the face changes the value by that alone.", "The slab's two sides differ, so its energy and stress are their means, and any pair of numbers is in the order of the terminations.", "The slab is bare and stoichiometric. A learned potential (PET-OMat) chose its cut and starting positions, from which r²SCAN relaxed it, with its middle held. A reconstruction may have been missed, and no other thickness was tried.", "The values leave out spin–orbit coupling.", "The remaining notes are on the crystal's structure and ground state.", "A partly filled 5f shell has several states in r²SCAN, and a calculation can end in one that is up to 0.1 eV per atom above the lowest, with another gap and another ranking of the magnetic orders. In our tests, r²SCAN's volumes for metals with moments on uranium ran from 4% too small to 7% too large.", "DFT can miss strong correlation in the 5f bands of uranium, so the real states at the Fermi level may be quite different.", "r²SCAN can give a metal moments that are too large, or that the real one lacks, and can choose the wrong order."], "caution": "Some of these results are doubtful; see the notes after them.", "values": {"mean_surface_energy_J_per_m2": 1.62, "work_function_eV": [2.99, 3.45], "mean_tensile_surface_stress_averaged_over_directions_N_per_m": 2.2, "outer_atoms_move_out_from_slab_middle_A": [{"U": 0.39, "Si": -0.06}, {"U": -0.03}], "moment_within_spheres_of_topmost_atoms_μB": [{"U": 2.44}, {"U": 2.02}], "their_moment_within_spheres_in_the_crystal_μB": [{"U": 0.27}, {"U": 0.55}]}, "structure": {"cell": {"a": 5.971, "c": 8.553}, "sites": [["U", "4b", 0, 0.5, 0.25], ["U", "8h", 0.2199, 0.7199, 0], ["Si", "4a", 0, 0, 0.25]], "relaxed_in": "r²SCAN", "starting_structure": "a measured one from the Crystallography Open Database", "slab": {"atoms": 24, "thickness_A": 12.8, "surface_cell": {"a": 5.97, "b": 5.97, "gamma": 90.0}}}, "ground_state": {"method": "r²SCAN", "program": "dft", "energy_above_hull_meV_per_atom": 5, "magnetic_order": "ferromagnetic"}, "notes_on_the_results": {"notes": ["Those differ slightly, which adds to the error of any difference between the runs, and can by itself fail a check.", "The cut breaks 22.4 U–Si (3.02 Å) and 22.4 U–U (2.83 to 3.19 Å) bonds per nm², for the two new faces together.", "The remaining notes are on the crystal's structure and ground state.", "The ground state's moments on uranium are the spins alone, without the orbital moments that spin–orbit coupling brings. The real moments on uranium, and their order, may be quite different, and in many such metals they vanish."]}, "run_times": {"this_property": ["The learned potential PET-OMat, first guess at the structure, which DFT may not use (8 atoms): 9 s on 4 vCPUs (AMD EPYC).", "The learned potential PET-OMat, screening and relaxations of candidate slabs, 3 runs (at most 96 atoms): from 31 s (1 face) to 3.6 min (12 faces) on 16 vCPUs (AMD EPYC), summing to 4.7 min.", "r²SCAN relaxation in a fixed cell, 3 runs (24 atoms, spin-polarised, cell with vacuum): from 2.1 min (49 k-points, 8 steps) to 3.8 min (36 k-points, 10 steps) on 16 vCPUs (AMD EPYC), summing to 9.2 min.", "r²SCAN single point, 5 runs (spin-polarised): from 35 s (8 atoms, 1,296 k-points) to 3.0 min (24 atoms, 90 k-points, cell with vacuum) on 16 vCPUs (AMD EPYC), summing to 8.9 min.", "r²SCAN single point (24 atoms, 100 k-points, spin-polarised, cell with vacuum): 9.2 min on 16 vCPUs (AMD EPYC).", "Together these used 8.6 vCPU-hours.", "These runs were for 3 cuts of its faces together."]}}